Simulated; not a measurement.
{"step": "CH3F* → CH3* + F*", "face": "NiSi₂(111)", "about": "Part of a network of reactions for the thermal atomic layer deposition of NiSi2 on itself. The slab was cut from the crystal at rev-vdW-DF2's lattice (a = 5.437 Å), and is 10.9 Å thick, with its lowest 50% of atoms held and Si outermost. In rev-vdW-DF2 it had the lowest surface energy of 18 endings of 9 low-index faces that aren't polar, each in its smallest cell, at chemical potentials midway between those of the film's equilibria with its two neighbouring solids. In rev-vdW-DF2's tests of this slab with Cl, CO and an adatom, a finer k-mesh than the energies' moved an energy of adsorption by up to 0.02 eV (2.5%), a wider cell (where the site was the same) by 0.009 eV (1.1%), and more held layers by 0.01 eV (1.2%), where the percentages are of those energies' mean size.", "method": "Plane-wave PAW DFT in our DFT code. rev-vdW-DF2 made the structures and vibrations, from starts that learned potentials proposed, and r²SCAN+rVV10, optB88-vdW and RPBE are single points on those structures. optB88-vdW is close kin to rev-vdW-DF2, so their agreement shows little, and RPBE has no dispersion, so it binds large fragments too weakly. A star marks what is adsorbed. Each fragment is alone in its cell on a clean face, where a film that grows is crowded and rough. Energies are electronic, with no zero-point energy unless they say so. The slab is Ni36Si72, with its lowest 54 atoms held, in a cell of 1.15 nm² by 27.5 Å, with a dipole correction. Its k-mesh is 2×2 shifted for structures and 3×3 shifted for energies, which are extrapolated from a Gaussian smearing of 0.2 eV. Each energy had a search for lower electronic states. rev-vdW-DF2's also tested for a magnet, and the other methods have spin only where it found one. Wavenumbers are with the slab held still, so by the reduced mass the stretch of a bond to one of its atoms is too low, by up to about half where that atom is much the lighter. Reactants and products are each at their lowest found, and apart, from runs that aren't among those timed here. Free molecules and solids were relaxed in rev-vdW-DF2 too, in cells and meshes of their own, and each method has one cutoff for them and the slab. Atoms count as bonded within 1.22 times the sum of their covalent radii plus 0.1 Å, and hollows of different stacking aren't told apart.", "search": "The learned potential PET-MAD began 18 scans and 40 guesses with the bonds half made, and refined the lowest, which it also tried at 24 other places. Another learned potential climbed from 32 copies of the lowest tops. DFT tried 4 of the lowest paths, and a lower one may exist. Moves between sites and conformers are taken to be faster than the step. One calculator jumped between all these structures, which is the likely cause of any warning on its trajectory's energy.", "known_errors": ["Against 15 barriers of small molecules on Ru, Rh, Ir and NiAl, derived from measurements (three are those of functionals that match molecular beams, one of them RPBE), the mean absolute error was 0.41 eV (46% of the mean size) in rev-vdW-DF2, 0.50 (55%) in r²SCAN+rVV10, 0.35 (39%) in optB88-vdW and 0.16 (18%) in RPBE. On average rev-vdW-DF2 put the 7 from the gas 0.56 eV (77%) too low, the 5 splittings on the surface 0.29 eV (31%) too low and the 3 recombinations 0.28 eV (22%) too high. In rev-vdW-DF2, 29 differences between them of over 0.2 eV (0.87 on average) were 58% off, and 86% had the right sign. So rev-vdW-DF2 missed our pass mark (0.2 eV and 25%, with differences under 50% off and 85% right in sign). RPBE met it. Trends between faces are barely tested. No measured case had a halogen, a precursor or a large ligand, or was on Mo or a silicide.", "A random 162 steps were searched again on PET-MAD alone, about three times as hard and from another seed. In rev-vdW-DF2 its top was over 0.1 eV lower (about 14% of a typical barrier) in 24, and that much higher in 11. Only 10 of the lower ones were converged saddles that lead to the products, and those were at most 0.5 eV lower.", "As a test of the program alone, VASP made r²SCAN+rVV10 single points on the same structures for 1099 steps of smaller fragments without spin. Its barriers differed from our DFT code's by a mean 0.004 eV (0.6% of their mean size), and by at most 0.03."], "outcome": "The top is a saddle that was converged on DFT's forces, with a negative curvature along its mode. DFT relaxations from its two sides gave the structures before and after it. Those could stop at 0.05 eV/Å, so either may be a shelf and no true minimum.", "top_above_the_reactants_eV": {"rev-vdW-DF2": 0.64, "r²SCAN+rVV10": 0.58, "optB88-vdW": 0.61, "RPBE": 0.81, "range": "0.23 eV, 35% of their mean size (0.06 eV without RPBE)"}, "top_above_the_free_molecule_eV": {"rev-vdW-DF2": 0.47, "r²SCAN+rVV10": 0.4, "optB88-vdW": 0.4, "RPBE": 0.88, "range": "0.48 eV, 89% of their mean size (0.07 eV without RPBE)", "signs": "agree"}, "reaction_energy_eV": {"rev-vdW-DF2": -2.71, "r²SCAN+rVV10": -3.06, "optB88-vdW": -2.74, "RPBE": -2.52, "range": "0.54 eV, 20% of their mean size (0.35 eV without RPBE)", "signs": "agree"}, "rates": {"about": "By transition-state theory, at kT/h over the highest in free energy of the top and the two sides, with no tunnelling, diffusion or count of equivalent paths. Where two fragments meet, a constant is per site, and is to be multiplied by both coverages. The adsorbate's atoms vibrate harmonically on a rigid slab, with imaginary modes and those under 50 cm⁻¹ raised to that, which understates the entropy of what is loosely bound.", "°C": [200, 300, 400], "forward": {"rev-vdW-DF2_zero_point_change_to_the_top_eV": -0.09, "rev-vdW-DF2_prefactor_over_the_top_at_300_°C_per_s": "6.4e+11", "log10_rate_constant_per_s": {"rev-vdW-DF2": [5.9, 7.0, 7.8], "r²SCAN+rVV10": [6.6, 7.5, 8.2], "optB88-vdW": [6.2, 7.3, 8.0], "RPBE": [4.0, 5.4, 6.4], "range": [2.6, 2.1, 1.8], "range_without_RPBE": [0.7, 0.5, 0.4]}}, "backward": {"rev-vdW-DF2_zero_point_change_to_the_top_eV": -0.05, "rev-vdW-DF2_prefactor_over_the_top_at_300_°C_per_s": "9.5e+13", "log10_rate_constant_per_s": {"rev-vdW-DF2": [-21.3, -15.0, -10.7], "r²SCAN+rVV10": [-24.3, -17.6, -12.8], "optB88-vdW": [-21.3, -15.1, -10.7], "RPBE": [-21.1, -14.9, -10.6], "range": [3.2, 2.7, 2.2], "range_without_RPBE": [3.0, 2.6, 2.1]}}, "from_the_gas": {"about": "Of an ideal gas that is trapped at every collision, and then either leaves or takes this step, on 15 sites a nm².", "collisions_per_site_and_s_at_10_Pa": [14000.0, 13000.0, 12000.0], "log10_chance_per_collision": {"rev-vdW-DF2": [-6.5, -5.5, -4.8], "r²SCAN+rVV10": [-5.8, -4.9, -4.3], "optB88-vdW": [-5.7, -4.9, -4.3], "RPBE": [-10.9, -9.1, -7.9], "range": [5.2, 4.2, 3.6], "range_without_RPBE": [0.8, 0.6, 0.5]}}}, "in_rev-vdW-DF2": {"apart": {"CH3F*": "no bond to the slab", "CH3*": "C to 1 Si", "F*": "F to 1 Si"}, "along_the_path": {"before": {"eV_against_the_top_on_the_structures_mesh": -0.64, "parting_C1–F5_Å": 1.41, "bonded": "no bond to the slab"}, "top": {"eV_against_the_top_on_the_structures_mesh": 0.0, "parting_C1–F5_Å": 1.85, "bonded": "F to 1 Si"}, "after": {"eV_against_the_top_on_the_structures_mesh": -3.28, "parting_C1–F5_Å": 3.81, "bonded": "C to 1 Si; F to 1 Si"}}, "at_the_top": {"bonds_to_the_slab_Å": {"F5–Si(s)": [1.77]}, "own_bonds_Å": {"C1–H2": 1.09, "C1–H3": 1.09, "C1–H4": 1.09}, "bader_charge_e": -0.42, "bader_charges_e": {"C1": 0.1, "H2": 0.08, "H3": 0.08, "H4": 0.08, "F5": -0.76}, "work_function_eV": {"clean": 4.74, "with_it": 4.2}, "moment_of_the_cell_μB": 0.4, "largest_move_of_a_slab_atom_Å": 0.02, "wavenumbers_cm-1": "406i 36 68 76 118 125 355 733 748 1065 1367 1377 3010 3180 3202", "structure_Å": "C1 0.00 0.00 2.91; H2 -0.22 -1.03 2.64; H3 -0.44 0.40 3.83; H4 0.93 0.44 2.55; F5 -1.17 0.84 1.75; Si(s) -1.12 0.82 -0.01"}}, "notes": ["The top's structure and vibrations were found without spin. Its single point has spin, which lowers it by 0.02 eV in rev-vdW-DF2.", "No barrier was sought between the gas and its adsorbed state."], "doubts": ["Some of these results are doubtful; see the notes after them."], "notes_on_the_results": {"doubts": ["The top has a force of 0.53 eV/Å in the run that gave its energy."]}, "run_times": ["a search for a fragment's poses with the learned potential PET-MAD (113 atoms): 359 s on 16 vCPUs (AMD EPYC).", "a search for a step's saddles with the learned potential PET-MAD (113 atoms): 3,003 s on 16 vCPUs (AMD EPYC).", "rev-vdW-DF2 search for a saddle and its ends in our DFT code, with the learned potential PET-MAD choosing the steps, 2 runs (113 atoms): 767 to 1,660 s each on 16 vCPUs (AMD EPYC, Intel Xeon).", "rev-vdW-DF2 relaxation of a slab in our DFT code (108 atoms): 33 s on 16 vCPUs (AMD EPYC).", "rev-vdW-DF2 single point on a slab in our DFT code, with a search for lower electronic states, 3 runs (108 to 113 atoms): 26 to 654 s each on 16 vCPUs (AMD EPYC).", "r²SCAN+rVV10 single point on a slab in our DFT code, with a search for lower electronic states (108 atoms): 128 s on 16 vCPUs (AMD EPYC).", "optB88-vdW single point on a slab in our DFT code, with a search for lower electronic states (108 atoms): 47 s on 16 vCPUs (AMD EPYC).", "RPBE single point on a slab in our DFT code, with a search for lower electronic states (108 atoms): 45 s on 16 vCPUs (AMD EPYC).", "searches for saddles and their ends with a learned potential, and not DFT (113 atoms): 6 s on one shared H100.", "r²SCAN+rVV10 single point on a slab in our DFT code, with a search for lower electronic states (113 atoms): 251 s on 32 vCPUs (AMD EPYC).", "optB88-vdW single point on a slab in our DFT code, with a search for lower electronic states (113 atoms): 264 s on 32 vCPUs (AMD EPYC).", "RPBE single point on a slab in our DFT code, with a search for lower electronic states (113 atoms): 146 s on 32 vCPUs (Intel Xeon).", "rev-vdW-DF2 force constants of an adsorbate by finite differences in our DFT code (113 atoms): 537 s on 16 vCPUs (AMD EPYC)."]}